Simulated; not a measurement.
{"series": "ZrCp2Cl* → ZrCpCl* + (Cp)* (Cp is cyclopentadienyl, C5H5), on the clean faces of conductors", "what_changes": "the face", "about": "These values are gathered from the members' own records, and the series may have further members that aren't given here. A pair of members is compared in the methods that have both. The methods disagree on it if two put it in opposite orders, each by more than any stated margin, and it's otherwise too close to tell if one is within that margin. Signs are counted likewise. A percentage is null where the mean size is within the margin. Agreement between methods doesn't show that they're right.", "quantities": [{"quantity": "the reaction's energy, in eV", "methods_and_checks": ["Plane-wave PAW DFT. rev-vdW-DF2 made the structures and vibrations, from starts that learned potentials proposed, and r²SCAN+rVV10, optB88-vdW and RPBE are single points on those structures. optB88-vdW is close kin to rev-vdW-DF2, so their agreement shows little, and RPBE has no dispersion, so it binds large fragments too weakly. A star marks what is adsorbed. Each fragment is alone in its cell on a clean face, where a film that grows is crowded and rough. Energies are electronic, with no zero-point energy unless they say so. Against 9 binding energies of H, O and small molecules on Ru, Rh and Ir, derived from measurements, the mean absolute error was 0.33 eV (29% of the mean size) in rev-vdW-DF2, 0.49 (43%) in r²SCAN+rVV10, 0.33 (29%) in optB88-vdW and 0.29 (25%) in RPBE. In rev-vdW-DF2, all of them were too strong. RPBE's error is mostly that of NH₃ and two alkanes, which it binds too weakly or not at all. In rev-vdW-DF2, 7 differences between them of over 0.2 eV (0.61 on average) were 25% off, and 100% had the right sign. So rev-vdW-DF2 missed our pass mark (0.2 eV and 25%, with differences under 50% off and 85% right in sign). Trends between faces are barely tested. No measured case had a halogen, a precursor or a large ligand, or was on Mo or a compound. In all 26 whole reactions that were checked against tabulated enthalpies (of metal halides, carbonyls and RuO₄), all four methods put the way from the gaseous precursor to the film too far uphill, by a mean 1.6 to 1.9 eV a molecule (47% to 57% of the mean size). Their spread doesn't show this error, and how it's shared among the steps is unknown."], "members": [{"member": "D0₂₃-ZrAl₃(110)", "rev-vdW-DF2": -0.26, "r²SCAN+rVV10": -0.31, "optB88-vdW": -0.16, "RPBE": -0.22}, {"member": "ZrSi₂(021)", "rev-vdW-DF2": -0.49, "r²SCAN+rVV10": -0.52, "optB88-vdW": -0.36, "RPBE": -0.22}], "agreement": {"margin": 0.05, "all methods but RPBE": {"on_each_member's_sign": {"agree": 2, "disagree": 0}, "on_each_pair's_order": {"agree": 1, "disagree": 0}}, "all methods": {"on_each_member's_sign": {"agree": 2, "disagree": 0}, "on_each_pair's_order": {"agree": 0, "disagree": 0, "too_close_to_tell": 1}}, "r²SCAN+rVV10 against rev-vdW-DF2": {"on_each_member's_sign": {"agree": 2, "disagree": 0}, "on_each_pair's_order": {"agree": 1, "disagree": 0}, "mean_difference": -0.04, "mean_absolute_difference_as_percent_of_the_mean_size": 10.7, "mean_absolute_difference_in_changes_between_members_as_percent_of_their_mean_size": 8.7}, "optB88-vdW against rev-vdW-DF2": {"on_each_member's_sign": {"agree": 2, "disagree": 0}, "on_each_pair's_order": {"agree": 1, "disagree": 0}, "mean_difference": 0.115, "mean_absolute_difference_as_percent_of_the_mean_size": 30.7, "mean_absolute_difference_in_changes_between_members_as_percent_of_their_mean_size": 13.0}, "RPBE against rev-vdW-DF2": {"on_each_member's_sign": {"agree": 2, "disagree": 0}, "on_each_pair's_order": {"agree": 0, "disagree": 0, "too_close_to_tell": 1}, "mean_difference": 0.155, "mean_absolute_difference_as_percent_of_the_mean_size": 41.3, "mean_absolute_difference_in_changes_between_members_as_percent_of_their_mean_size": 100.0}}}, {"quantity": "the barrier, as the rise from the reactants to the highest of them, the top and the products, in eV", "methods_and_checks": ["Plane-wave PAW DFT. rev-vdW-DF2 made the structures and vibrations, from starts that learned potentials proposed, and r²SCAN+rVV10, optB88-vdW and RPBE are single points on those structures. optB88-vdW is close kin to rev-vdW-DF2, so their agreement shows little, and RPBE has no dispersion, so it binds large fragments too weakly. A star marks what is adsorbed. Each fragment is alone in its cell on a clean face, where a film that grows is crowded and rough. Energies are electronic, with no zero-point energy unless they say so. Against 15 barriers of small molecules on Ru, Rh, Ir and NiAl, derived from measurements (three are those of functionals that match molecular beams, one of them RPBE), the mean absolute error was 0.41 eV (46% of the mean size) in rev-vdW-DF2, 0.50 (55%) in r²SCAN+rVV10, 0.35 (39%) in optB88-vdW and 0.16 (18%) in RPBE. On average rev-vdW-DF2 put the 7 from the gas 0.56 eV (77%) too low, the 5 splittings on the surface 0.29 eV (31%) too low and the 3 recombinations 0.28 eV (22%) too high. In rev-vdW-DF2, 29 differences between them of over 0.2 eV (0.87 on average) were 58% off, and 86% had the right sign. So rev-vdW-DF2 missed our pass mark (0.2 eV and 25%, with differences under 50% off and 85% right in sign). RPBE met it. Trends between faces are barely tested. No measured case had a halogen, a precursor or a large ligand, or was on Mo or a silicide. In all 26 whole reactions that were checked against tabulated enthalpies (of metal halides, carbonyls and RuO₄), all four methods put the way from the gaseous precursor to the film too far uphill, by a mean 1.6 to 1.9 eV a molecule (47% to 57% of the mean size). Their spread doesn't show this error, and how it's shared among the steps is unknown."], "members": [{"member": "D0₂₃-ZrAl₃(110)", "optB88-vdW": 0.85, "RPBE": 0.99}, {"member": "ZrSi₂(021)", "rev-vdW-DF2": 1.05, "r²SCAN+rVV10": 1.15, "optB88-vdW": 1.05, "RPBE": 1.17}]}]}